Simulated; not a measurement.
{"formula": "CaAg6Ga4", "space_group": "P-6m2", "property": "optical response and colour of a metal", "method": {"name": "r²SCAN", "program": "dft", "known_error": "In our tests on 21 metals, its reflectance near 633 nm missed the measured one by 4 percentage points in the median, but by 19 to 28 in copper, TiN and AuAl₂, and in an earlier test by 38 in VN."}, "notes": ["The spectrum is that of independent particles, without local fields or spin–orbit coupling. The free electrons' damping isn't calculated, but taken as 0.1 eV. The transitions between bands are smeared by 0.1 eV, and their lifetimes, which would smooth peaks and dips, are left out.", "A reflectance is a flat surface's at normal incidence, and the colour is that of its mirror reflection in daylight. They and ε are means over polarisations. The film is free-standing and has that mean ε, and the sunlight is AM1.5G. The sphere is far smaller than the wavelength, and a value for a range is a mean over photon energy.", "r²SCAN puts the filled d bands of Ag too high, so any transitions from them begin too low, in a true metal by some tenths of an eV.", "The lowest plasmon is taken as the first energy at which ε₁ rises through zero with an ε₂ under 2, or under 5 if that zero is sharp. The strongest peak of energy loss can lie far higher. Over 8 eV ε₁ often grazes zero, so the plasmon can be many eV wide, and another zero could have counted. Its energy hasn't been tested against measurement."], "structure": {"cell": {"a": 7.422, "c": 4.309}, "sites": [["Ca", "1a", 0, 0, 0], ["Ag", "3j", 0.5366, 0.4634, 0], ["Ag", "3k", 0.203, 0.797, 0.5], ["Ga", "1c", "1/3", "2/3", 0], ["Ga", "3k", 0.7998, 0.2002, 0.5]], "relaxed_in": "r²SCAN", "starting_structure": "a calculated one from the Alexandria database"}, "values": {"unscreened_plasma_energy_of_free_electrons_eV": 5.71, "least_unscreened_plasma_energy_over_polarisations_eV": 5.26, "polarisation_of_plasmon_and_onset": "along c", "lowest_plasmon_eV": 10.64, "interband_onset_eV": null, "reflectance_percent": {"450 nm": 61, "550 nm": 73, "633 nm": 76, "650 nm": 76}, "permittivity_at_633_nm": {"ε1": -16, "ε2": 14}, "interband_ε2": {"0.5 eV": 103, "0.75 eV": 71, "1 eV": 46, "1.25 eV": 32, "1.5 eV": 18, "2 eV": 13, "3 eV": 7.3, "5 eV": 4.7}, "plasmonic_quality_−ε1/ε2_at_633_nm": 1.1, "colour_CIELAB": {"L*": 88, "a*": -2, "b*": 9, "C*": 9}, "sunlight_absorbed_by_an_opaque_piece_percent": 24, "daylight_through_a_10_nm_film_percent": 29, "width_of_hyperbolic_range_eV": 0.0, "absorption_of_a_small_sphere_in_water_um2_per_um3": {"400 to 700 nm": 20, "700 to 1350 nm": 2.7}, "mean_interband_ε2_from_800_to_2500_nm": 50}, "ground_state": {"method": "r²SCAN", "program": "dft", "energy_above_hull_meV_per_atom": 67, "magnetic_order": "none"}, "notes_on_the_results": {"notes": ["The free electrons' plasma energy is 5.71 eV (5.3 across c and 6.5 along c). The plasmon is given for light polarised along c, where the crystal conducts best. That polarisation's ε₁ first rises through zero at 2.76 eV, but with an ε₂ of 5.7 that is too damped to count as a plasmon. The lowest zero that is sharp, or has little loss, is the plasmon at 10.64 eV.", "For light polarised along c, the ε₂ of the transitions between bands is already over 1 at 0.3 eV, the lowest energy that is looked at, so no onset is given. A clear window, in which it stays under 1 just above the plasmon, is looked for only where the plasmon lies under 5 eV.", "At 633 nm, depending on the polarisation, it reflects 74% across c and 78% along c, a contrast of 4 points.", "The absorption of a small sphere of it in water has no strong, clear peak between 0.5 and 5 eV, but rises to 108 μm² per μm³ by 5 eV. The sphere's plasmon needs ε₁ near −3.5 and a small ε₂.", "From 2.76 eV to 3.00 eV, ε₁ is negative for one polarisation and positive for another. But to count as hyperbolic it has to be larger in size than ε₂ in both, and no such range is 0.05 eV wide. Within that stretch it comes nearest at 2.84 eV, where ε is −9.9 + 6.6i across c and 0.98 + 7.4i along c."]}, "run_times": {"this_property": ["r²SCAN single point with independent-particle optics (11 atoms, 360 k-points, 156 bands, k·p interpolation between the k-points): 3.0 min on 4 vCPUs (Intel Xeon)."]}}